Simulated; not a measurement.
{"formula": "Hf4FeCu", "space_group": "P4/mmm", "property": "plasma frequency and Fermi velocity", "method": {"name": "r²SCAN", "program": "The DFT code and BoltzTraP2 26.3.1", "known_error": "In our tests on 28 metals, its plasma frequencies missed the measured ones by 13% in the median and were mostly too high, most of all in the magnets Fe and FeSn, at 1.7 and 2.6 times the measured."}, "notes": ["BoltzTraP2 interpolated the bands from 1617 irreducible k-points. The sums over the Fermi surface are at 300 K, without spin–orbit coupling. The plasma frequency is Drude's, unscreened. All electrons are taken to have one mean free path λ, which isn't calculated. Correlations that make electrons heavier are left out.", "These are the figures of the magnetic order that is given, and can change much with that order.", "The remaining notes are on the crystal's structure and ground state.", "r²SCAN puts the magnetic metals Cr, Fe and Co too low in energy beside many of their compounds, so one that has been made can seem unstable, most of all where that element is among its competing phases.", "r²SCAN can give a metal moments that are too large, or that the real one lacks, and can choose the wrong order."], "caution": "The crystal's structure or ground state is in some doubt; see the notes after the results.", "values": {"plasma_frequency_eV": 3.32, "rms_fermi_velocity_1e5_m_per_s": 3.3, "resistivity_times_mean_free_path_1e-16_ohm_m2": 16.3, "lowest_plasma_frequency_eV": 1.98, "highest_plasma_frequency_eV": 3.81, "resistivity_times_mean_free_path_along_best_axis_1e-16_ohm_m2": 12.5, "resistivity_times_mean_free_path_along_worst_axis_1e-16_ohm_m2": 41.9}, "structure": {"cell": {"a": 3.179, "c": 10.767}, "sites": [["Hf", "2g", 0, 0, 0.3401], ["Hf", "2h", 0.5, 0.5, 0.144], ["Fe", "1a", 0, 0, 0], ["Cu", "1d", 0.5, 0.5, 0.5]], "relaxed_in": "r²SCAN", "starting_structure": "a calculated one from the Alexandria database"}, "ground_state": {"method": "r²SCAN", "program": "dft", "energy_above_hull_meV_per_atom": 70, "magnetic_order": "antiferromagnetic", "kind_of_order_is_decided_in_this_method": false}, "notes_on_the_results": {"notes": ["The plasma frequency is 3.81 eV in the ab plane and 1.98 along c, with a root mean square of 3.32. On their own k-mesh, these sums have 0.70 states per eV and atom at the Fermi level.", "The resistivity times λ is 12.5 × 10⁻¹⁶ Ω m² in the ab plane and 41.9 along c, with a harmonic mean of 16.3.", "The remaining notes are on the crystal's structure and ground state.", "The magnetic order is undecided, since the lowest states are too close to rank with confidence."]}, "run_times": {"this_property": ["r²SCAN single point with band energies, 13 runs (12 atoms, 512 k-points, spin-polarised): from 51 s (bands at 63 k-points) to 1.8 min (bands at 404 k-points) on 16 vCPUs (AMD EPYC), summing to 20 min.", "BoltzTraP2, band interpolation and Boltzmann transport, 5 runs (12 atoms, 24 bands): from 5 s (63 irreducible k-points) to 25 s (1,617 irreducible k-points) on 4 vCPUs (Intel Xeon), summing to 55 s.", "Together these used 5.3 vCPU-hours."]}}